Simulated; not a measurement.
{"formula": "VCoAl", "space_group": "Cmcm", "property": "magnetic ground state among collinear orders", "method": {"name": "r²SCAN", "program": "dft", "known_error": "On metals of V to Ni other than oxides and halides in our tests, it told rightly whether a magnet has a net moment or is an antiferromagnet in 82 of 96, made strong magnets' net moments 14% too large on average, and gave moments to 13 of 22 that have no magnetic order. Its competing phases and elements may have used any of our builds. Put on one zero, their energies agreed within 0.13 meV per atom in nine of ten, but about one magnetic run in fifty ended in another state."}, "notes": ["The moments are spins alone, and a site's is that within a sphere whose radius is about 0.4 of its atom's shortest bond.", "r²SCAN puts the magnetic metals Cr, Fe and Co too low in energy beside many of their compounds, so one that has been made can seem unstable, most of all where that element is among its competing phases.", "Plain r²SCAN's moments in the antiferromagnetic metals that we tested were about right where the measured ones are large, but 1 to 2 μB too high where those are about 2 μB or less. Plain r²SCAN also gives moments, small or large, to many metals that have no magnetic order."], "caution": "Some of these results are doubtful; see the notes after them.", "structure": {"cell": {"a": 2.911, "b": 12.526, "c": 3.974}, "sites": [["V", "4c", 0, 0.2428, 0.25], ["Co", "4c", 0, 0.583, 0.25], ["Al", "4c", 0, 0.9207, 0.25]], "relaxed_in": "r²SCAN", "starting_structure": "a calculated one from the Alexandria database"}, "values": {"magnetic_order": "antiferromagnetic", "kind_of_order_is_decided_in_this_method": true, "net_moment_μB_per_formula_unit": 0.0, "site_moments_μB": {"V": [0.12, -0.12], "Co": [0.62, -0.62]}, "list_of_orders": [{"order": "the ground state's order (spins opposed in all of the Co–Co pairs at 2.88 Å, none at 2.90 Å, all at 4.85 Å, none at 6.43 Å and all at 6.47 Å)", "energy_meV_per_magnetic_atom": -6.7}, {"order": "spins opposed in none of the Co–Co pairs at 2.88 Å, none at 2.90 Å, all at 4.85 Å, all at 6.43 Å and none at 6.47 Å (0.5 μB on Co)", "energy_meV_per_magnetic_atom": -4.5}, {"order": "spins opposed in half of the Co–Co pairs at 2.88 Å, none at 2.90 Å, half at 4.85 Å, none at 6.43 Å and half at 6.47 Å (0.5 μB on Co)", "energy_meV_per_magnetic_atom": -2.2}, {"order": "parallel spins on Co (0.3 μB on Co)", "energy_meV_per_magnetic_atom": 0}]}, "ground_state": {"method": "r²SCAN", "program": "dft", "energy_above_hull_meV_per_atom": 48}, "notes_on_the_results": {"notes": ["By their coarse meshes of k-points, the list's energies can be several meV off.", "Spins are opposed in all of the Co–Co pairs at 2.88 Å and in none at 2.91 Å. The spins form alternating (010) layers, 2.1 to 4.2 Å apart.", "This is the lowest state found from ten collinear starts. The list's distances and energies, per Co, are from rougher runs with fewer k-points, on the structure relaxed from parallel spins. With the two compared states relaxed and with the full k-points, this state lies 7.9 meV per Co below the state whose large Co spins are parallel. The list leaves out further states, from +0.1 up."]}}